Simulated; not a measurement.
{"formula": "Sr3SbBO3", "space_group": "P6_3/mmc", "property": "point defect", "of": {"defect": "Si on B's site"}, "method": {"name": "DD-RSH-CAM supercell at one k-point, with the atoms held where r²SCAN left them after a search in PBEsol, and corrected for its size", "program": "Our DFT code for the hybrid's energies, with VASP 6.6.1 for the search and the defect's orbitals, our DFT code for the band gap and the permittivities, and pydefect 0.10.1 for the correction", "known_error": "Seventeen donors' levels were 0.19 eV from measured ones on average, but the six deeper than 0.1 eV were 0.4 off and the worst 1.7. Those checks against measurement, and any on this hybrid's levels in the notes, took its energies from VASP, and weren't repeated with our DFT code's, which are used here."}, "notes": ["Charges from +1 to −1 were calculated, in a supercell of 64 atoms whose images lie 10.7 Å apart. There, at one mean-value k-point, away from Γ, VASP relaxed eight defect structures with PBEsol, and then, with r²SCAN, the best at each charge that the defect held. A relaxation stops, often at its first step in the second functional, once it is predicted to gain under 4 meV more in the first or 8 meV in the second, and that gain is counted. One that runs out of steps may have up to 50 meV left. The size correction (after Kumagai and Oba) uses a static permittivity of 10.4 to 11.3 by axis.", "Only the nearest neighbours are listed, so longer bonds may be left out.", "In our tests on nine oxides of Zn, Cd or main-group metals, DD-RSH-CAM's gap was always wider than the measured one, by 0.7 eV on average. So this gap may be too wide, and levels may lie nearer one edge or both than is given.", "The remaining notes are on the crystal's structure and ground state.", "The gap in r²SCAN is typically 20 to 30% too narrow, by our tests.", "With spin–orbit coupling a gap in r²SCAN is usually too narrow, so it needn't be nearer the real one than the gap without."], "caution": "Some of these results are doubtful; see the notes after them.", "structure": {"cell": {"a": 5.344, "c": 13.673}, "sites": [["Sr", "2b", 0, 0, 0.25], ["Sr", "4f", "1/3", "2/3", 0.6112], ["Sb", "2a", 0, 0, 0], ["B", "2c", "1/3", "2/3", 0.25], ["O", "6h", 0.4829, 0.9658, 0.25]], "relaxed_in": "r²SCAN", "starting_structure": "a calculated one, made by putting other elements into a structure from the Materials Project or the Crystallography Open Database and relaxing it with the learned potential PET-OMat"}, "values": {"host_band_gap_eV": 3.51, "stable_charges": [1, 0, -1], "transition_levels": [{"charges": "+1/0", "above_valence_band_eV": 1.55, "below_conduction_band_eV": 1.96}, {"charges": "0/-1", "above_valence_band_eV": 2.13, "below_conduction_band_eV": 1.38}]}, "ground_state": {"method": "r²SCAN", "program": "our DFT code", "energy_above_hull_meV_per_atom": 0, "magnetic_order": "none"}, "notes_on_the_results": {"notes": ["VASP then ran DD-RSH-CAM on three of the defect's structures and on the perfect cell, with the atoms held. Those are the states that were stable in r²SCAN or might become so, and the hybrid hasn't tested any other charge. The valence-band top is the perfect cell's highest level, moved by r²SCAN's step from its k-point to the true top, and the gap of 3.5 eV is DD-RSH-CAM's by our DFT code. These values leave out spin–orbit coupling, which narrows the ground state's gap by 0.15 eV. DD-RSH-CAM's share of exact exchange falls from 100% at short range to 21% at long range, which is the inverse of the crystal's electronic permittivity, and is half way between at 0.4 Å. Our DFT code then ran each of VASP's DD-RSH-CAM supercells again, with its own PAW files, starting from VASP's spins, and sought no other spin. The hybrid's energies and forces, the potentials for its size corrections and the perfect cell's levels are all our DFT code's. VASP's runs give only the shapes and heights of the defect's orbitals, which decide whether a state counts, and the atoms' shares of the spin.", "As the Fermi level rises through the gap, the defect's charge goes from +1 to 0, then −1. (+1/0) lies 1.55 eV above the valence-band top and 1.96 eV below the conduction-band bottom. (0/−1) lies 2.13 eV above the valence-band top and 1.38 eV below the conduction-band bottom.", "Counting from the valence-band top, the study from r²SCAN's energies, in HSE06's gap of 2.9 eV, has (+1/0) at 0.93 eV; (0/−1) at 1.66 eV. That puts (+1/0) 2.00 eV and (0/−1) 1.27 eV below HSE06's conduction-band bottom.", "At a charge of +1, it has 3 O at 1.55 Å, where B had 3 O at 1.38 Å. At a charge of 0, with one unpaired electron and 41% of the atoms' spin on one Si, it has 3 O at 1.62 Å, where B had 3 O at 1.38 Å, and lies 0.6 Å off the site. At a charge of −1, it has 3 O at 1.68 Å, where B had 3 O at 1.38 Å, and lies 0.7 Å off the site.", "At a charge of −1, DD-RSH-CAM leaves a force of 1.1 eV/Å, net of any in the perfect cell, on an atom, so that state might gain up to some tenths of an eV by relaxing."]}, "run_times": {"this_property": ["Our DFT code, r²SCAN DFPT permittivity and Born charges with their ground state (16 atoms, 50 k-points, further k-points of its own for the field's response): 62 s on 4 vCPUs (AMD EPYC).", "Our DFT code, RPA@r²SCAN dielectric matrix at one q-point with its ground state (16 atoms, 4 k-points, 1,411 empty bands, 150 eV screening cutoff): 35 s on 16 vCPUs (AMD EPYC).", "Our DFT code, DD-RSH-CAM single point (16 atoms, 50 k-points): 54 s on 16 vCPUs (AMD EPYC).", "Our DFT code, DD-RSH-CAM's screened stand-in single point with band energies (16 atoms, 50 k-points, bands at 3 k-points): 80 s on 16 vCPUs (Intel Xeon).", "Our DFT code, r²SCAN single point (16 atoms, 50 k-points): 6 s on 4 vCPUs (AMD EPYC 9R45).", "Our DFT code, HSE06 single point with band energies (16 atoms, 50 k-points, bands at 3 k-points): 56 s on 16 vCPUs (AMD EPYC).", "Our DFT code, r²SCAN single point with band energies (16 atoms, 108 k-points, bands at 4 k-points): 11 s on 4 vCPUs (Intel Xeon Platinum 8375C).", "Our DFT code, r²SCAN DFPT Γ-point phonons, permittivity and Born charges with their ground state (16 atoms, 50 k-points, further k-points of its own for the field's response): 5.2 min on 4 vCPUs (Intel Xeon Platinum 8175M).", "pydefect, finite-size charge corrections, 11 runs: 2 to 5 s each on 4 vCPUs, summing to 30 s.", "Our DFT code, DD-RSH-CAM single point of a supercell, 4 runs (64 atoms, 1 k-point): from 8.2 min to 19 min (spin-polarised) on 4 vCPUs (Intel Xeon), summing to 51 min.", "Its runs, timed or not, include those on the perfect crystal, and the semilocal search for the defect's structures."]}}